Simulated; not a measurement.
{"formula": "AgCrSe2", "space_group": "R3m", "property": "spontaneous polarisation and its reversal", "method": {"name": "r²SCAN, by the Berry phase along a path from a relaxed non-polar structure, at 0 K", "program": "The DFT code, with our own scripts for that structure, the path, the branch and the barrier", "known_error": "In our tests on 22 ferroelectric phases, the polarisation at 0 K was typically 28% from the one measured at finite temperature and usually too high, by half or more in all five with barriers under 5 meV per atom. At worst it was 6.6 times the measured one in SrBi₂Ta₂O₉ and 3.5 times in Sn₂P₂S₆, or 1.9 and 2.3 times other published values, which we took up only after seeing those misses. No measurement tests the barrier or the field."}, "notes": ["The polarisation is the change from the reference, a non-polar structure halfway to the reversed crystal, on the one branch that the Berry phase follows over 9 points of a path from there to the crystal, which are interpolated and not relaxed. It is the charge that this route carries, and one that moves other atoms, or turns whole molecules, can give another size or the opposite sign.", "The reference was relaxed with its symmetry held, and is given with its own axes, origin and order of sites.", "References were sought only in the crystal's primitive cell. An antipolar order that needs a larger cell wasn't tried, and could lie far lower, even below the crystal.", "The remaining notes are on the crystal's structure and ground state.", "A crystal with this formula and space group has been made, but this one began from another, predicted structure, and needn't have the same arrangement of atoms.", "r²SCAN can choose the wrong magnetic order, or give one to a crystal that really has none."], "caution": "Some of these results are doubtful; see the notes after them.", "values": {"spontaneous_polarisation_μC_per_cm2": 0.7, "switching_barrier_upper_bound_meV_per_atom": 29.2, "polar_well_depth_upper_bound_meV_per_atom": -29.2, "ideal_switching_field_upper_bound_MV_per_cm": null, "its_components_along_the_axes_μC_per_cm2": {"c": 0.7}, "quanta_between_branches_μC_per_cm2": {"c": 404}, "shifts_along_the_polarisation_Å": {"Ag": 0.03, "Cr": -0.01, "Se1": -0.02, "Se2": 0.02}, "reference_band_gap_eV": 0.29, "reference_energy_above_the_crystal_meV_per_atom": -29.2, "reference_structure": {"space_group": "P-3m1", "cell": {"a": 3.749, "c": 6.521}, "sites": [["Ag", "1a", 0, 0, 0], ["Cr", "1b", 0, 0, 0.5], ["Se", "2d", "1/3", "2/3", 0.2879]]}}, "structure": {"cell": {"a": 3.708, "c": 20.173}, "sites": [["Ag", "3a", 0, 0, 0], ["Cr", "3a", 0, 0, 0.1649], ["Se", "3a", 0, 0, 0.5681], ["Se", "3a", 0, 0, 0.7625]], "relaxed_in": "r²SCAN", "starting_structure": "a calculated one from the Alexandria database"}, "ground_state": {"method": "r²SCAN", "program": "dft", "energy_above_hull_meV_per_atom": 44, "magnetic_order": "ferromagnetic"}, "notes_on_the_results": {"notes": ["The shifts of the crystal's sites run from the reference to the crystal, and are measured from the mean of the Se atoms. The largest shift in any direction is 1.07 Å, of Ag.", "Barrier to reversal: at most 29.2 meV per atom, which is the rise out of the reference, since that lies lower. The energy falls all the way to it, so the crystal is barely a minimum, if it is one at all. The points between the two are interpolated and not relaxed, and another route could be easier.", "No switching field is given, since the polarisation is under 1 μC/cm².", "The path has a gap at every point that was calculated.", "The reference lies below the crystal, so the crystal is at best metastable.", "The remaining notes are on the crystal's structure and ground state.", "The crystal lies 44 meV per atom above another structure of this formula, a measured one (COD 9012117) in space group R3m too but with its atoms arranged differently.", "Without a U, the gap in r²SCAN of a compound with moments on an open d shell can be several times too narrow."]}, "run_times": {"this_property": ["r²SCAN relaxation, 3 runs (4 atoms, spin-polarised): from 11 s (256 k-points, 5 steps) to 18 s (256 k-points, 10 steps) on 16 vCPUs (AMD EPYC), summing to 43 s.", "r²SCAN single point with band energies (4 atoms, 500 k-points, bands at 398 k-points, spin-polarised): 10 s on 16 vCPUs (AMD EPYC).", "r²SCAN single point with band energies, 2 runs (4 atoms, 500 k-points, spin-polarised): 15 s (bands at 30 k-points) and 18 s (bands at 81 k-points) on 4 vCPUs (AMD EPYC).", "r²SCAN single point with Berry-phase polarisation, 10 runs (4 atoms, 9×9×9 k-mesh, spin-polarised): 20 to 39 s each on 4 vCPUs (AMD EPYC), summing to 5.6 min.", "Together these used 39 vCPU-minutes."]}}